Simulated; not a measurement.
{"material": "amorphous C₄₈N₂₂Si₁₆H₁₄ at 2.307 g/cm³", "nominal_atomic_percent": {"C": 48.0, "H": 14.0, "N": 22.0, "Si": 16.0}, "how_its_cells_were_made": "Learned potentials (NEPs) cooled 6 melts of about 111 atoms (starting temperature 4000 K) at 8.8 to 35 K/ps, at the stated density. Of several coolings of each, the amorphous one of lowest energy was annealed by the learned potential PET-MAD. The amorphous ones were 5 from NEP89. VASP, in r²SCAN+rVV10 without spin, then relaxed each glass's atoms at 0 K. Springs hindered gas molecules from forming while it was hot. The density is an input. So fast a quench leaves far more dangling bonds than a real film has, and the composition may really crystallise or unmix.", "remarks": ["Some of these results are doubtful; see the notes after them."], "cell": "Number 5 of 5. One cell's values scatter about the glass's.", "atoms_in_the_cell": {"C": 53, "H": 15, "N": 25, "Si": 18}, "structure": {"method": "A learned potential's quench, last relaxed in r²SCAN+rVV10 by our DFT code.", "cubic_cell_side_angstrom": 10.276, "positions_angstrom": {"C": [[3.68, 3.33, 5.07], [2.92, 3.06, 9.2], [5.39, 7.14, 3.4], [2.62, 0.14, 7.21], [8.08, 6.44, 4.5], [2.28, 10.22, 1.19], [5.47, 8.55, 3.54], [6.35, 4.36, 7.14], [1.93, 5.4, 6.89], [0.78, 1.77, 8.17], [9.46, 6.68, 4.83], [5.33, 9.13, 9.65], [6.28, 2.56, 2.31], [8.12, 2.88, 5.53], [1.84, 3.84, 8.68], [7.18, 7.33, 1.58], [6.52, 9.23, 2.89], [8.27, 4.34, 5.69], [3.49, 5.7, 8.78], [5.91, 9.54, 0.59], [8.33, 10.24, 5.09], [4.82, 2.79, 0.36], [4.39, 6.71, 0.94], [6.99, 8.84, 1.5], [7.42, 0.84, 4.3], [4.8, 1.41, 0.22], [4.41, 9.25, 4.19], [5.68, 3.35, 1.31], [7.6, 5.16, 4.6], [5.0, 5.59, 0.49], [6.89, 4.51, 3.55], [6.23, 1.17, 2.18], [6.86, 3.11, 3.46], [3.78, 9.66, 7.68], [5.74, 8.5, 6.78], [7.48, 2.28, 4.48], [5.62, 0.58, 1.04], [5.78, 4.73, 1.37], [0.61, 3.17, 8.55], [6.42, 5.24, 2.46], [6.35, 6.66, 2.48], [1.52, 0.88, 1.17], [10.06, 0.8, 8.31], [4.0, 3.62, 9.85], [4.18, 5.02, 9.74], [4.02, 0.9, 9.47], [6.75, 0.34, 3.21], [2.12, 1.22, 8.01], [2.34, 5.1, 8.17], [3.66, 8.84, 5.37], [4.32, 9.9, 8.97], [4.45, 8.89, 6.65], [3.01, 1.7, 8.93]], "H": [[10.15, 2.35, 3.67], [2.95, 9.38, 1.17], [7.3, 2.82, 9.86], [6.06, 4.37, 8.2], [6.23, 8.02, 5.93], [8.48, 0.31, 6.11], [6.27, 6.52, 9.54], [4.15, 0.63, 2.97], [2.7, 4.43, 1.38], [5.4, 6.13, 6.88], [7.96, 9.21, 5.11], [7.59, 7.2, 3.91], [6.23, 3.33, 6.79], [8.56, 2.28, 6.33], [3.72, 6.74, 8.55]], "N": [[9.9, 6.14, 2.03], [8.82, 5.3, 9.77], [4.26, 6.28, 3.81], [2.14, 5.01, 2.0], [9.19, 7.23, 7.75], [7.84, 9.65, 8.72], [3.54, 7.44, 1.41], [10.1, 3.38, 1.08], [9.95, 1.46, 3.15], [0.32, 4.01, 3.81], [6.86, 6.87, 8.78], [7.75, 4.77, 7.03], [0.02, 9.75, 7.94], [5.42, 5.22, 6.42], [9.08, 0.6, 0.69], [0.62, 5.26, 6.54], [1.01, 0.07, 5.11], [1.71, 7.28, 3.62], [9.74, 8.96, 2.83], [8.13, 2.57, 9.34], [3.86, 0.13, 3.81], [1.26, 7.9, 6.39], [2.8, 5.9, 5.91], [3.19, 2.27, 5.14], [9.4, 8.1, 0.12]], "Si": [[8.53, 0.89, 9.34], [8.17, 5.92, 8.27], [6.51, 8.53, 8.45], [4.22, 5.22, 5.24], [8.86, 9.29, 1.31], [2.84, 6.4, 2.68], [8.81, 6.57, 0.76], [2.42, 7.46, 5.2], [9.46, 3.68, 9.73], [10.03, 4.83, 5.08], [2.73, 0.34, 5.2], [10.2, 6.89, 6.47], [10.19, 1.69, 1.5], [0.44, 4.58, 2.24], [10.26, 7.34, 3.27], [9.24, 8.6, 8.76], [9.91, 0.02, 4.01], [1.08, 9.53, 6.65]]}}, "density": {"method": "It's an input.", "g_per_cm3": 2.31}, "pressure": {"method": "The static pressure at that density, in r²SCAN+rVV10 by our DFT code.", "known_error": "It was within 1.5 GPa of VASP's in 19 films. It depends on the quench, and isn't a prediction of a deposited film's stress.", "gpa": 2.4}, "thermal_conductivity": {"method": "Calculated by the harmonic theory of Allen and Feldman, in r²SCAN+rVV10 without spin, by our plane-wave PAW DFT code. That relaxed the cell's atoms again at its volume, to 0.003 eV/Å, and found its force constants by perturbation theory, at 500 eV and the k-point (¼, ¼, ¼). They were interpolated to 4×4×4 wavevectors. The long-ranged forces of the Born charges are left out in this cell, where the filled and empty levels at that k-point, which may be a defect's, lie within 0.5 eV, and the levels there are smeared by 0.05 eV. A mode's diffusivity sums its couplings to the others by the heat flux, and we gave that sum's delta function a Gaussian's standard deviation of 2.2 meV, which is four spacings of the lower half of the modes. The modes have Bose–Einstein statistics, and the structure is frozen at every temperature. Anharmonicity, the long free paths of sound waves, any electrons' heat and a film's interfaces are left out.", "known_error": "It failed its check, and can read far too low. For 17 films of silicon nitride, silicon and carbon at room temperature, it gave a median 0.7 of the measured value, and 0.4 to 1.0 for eight in ten. It told them apart no better than one constant does. Hydrogenated silicon came out at a third of the measured value, and a bulk diamond-like carbon at under a tenth. Three carbon films read 0.8 to 1.5 at room temperature, and 0.4 to 0.9 at 100 K.", "cautions": ["Some of these results are doubtful; see the notes after them."], "at_300_k_w_per_m_k": 1.11, "along_x_y_and_z_at_300_k_w_per_m_k": [0.953, 1.28, 1.09], "by_temperature_w_per_m_k": {"100 K": 0.395, "150 K": 0.635, "200 K": 0.831, "250 K": 0.987, "300 K": 1.11, "400 K": 1.28, "500 K": 1.38, "600 K": 1.45}, "notes_on_the_results": {"cautions": ["In this cell, halving or doubling the Gaussian changes the value at 100 K by 12%."]}}, "notes_on_the_results": {"remarks": ["1 of the 6 melts ended with crystallites or stacked layers, and is left out."]}, "run_times": ["r²SCAN+rVV10 relaxation, perturbation theory and Allen–Feldman sums in our DFT code (111 atoms): 576 s on 16 vCPUs (AMD EPYC)."]}